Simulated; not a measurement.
{"series": "Loss of CF3 from M(CF3)Cl3 as a radical, in the gas", "what_changes": "the central atom, M", "about": "These values are gathered from the members' own records, and the series may have further members that aren't given here. A pair of members is compared in the methods that have both. The methods disagree on it if two put it in opposite orders, each by more than any stated margin, and it's otherwise too close to tell if one is within that margin. Signs are counted likewise. A percentage is null where the mean size is within the margin. Agreement between methods doesn't show that they're right.", "quantities": [{"quantity": "the reaction's enthalpy at 298 K, in kJ/mol", "methods_and_checks": [{"for": ["Ti(CF3)Cl3", "Zr(CF3)Cl3", "Hf(CF3)Cl3", "V(CF3)Cl3"], "about": "Single points, in Gaussian bases, on PBE0-D3(BJ) structures, with shared vibrational and spin–orbit terms. CCSD(T) is in a triple-zeta basis, with MP2's correction to quadruple zeta. A member may never have been made. The check that follows covers only the members that are marked as within it. On 30 measured transition metals' bond enthalpies (nearly all to F, Cl or methyl, and none of them to Zr or Hf), ωB97M-V is off by a mean of 18 kJ/mol (4.8%), and passes the marks that were set beforehand."}, {"for": ["Si(CF3)Cl3", "Ge(CF3)Cl3", "Sn(CF3)Cl3"], "about": "Single points, in Gaussian bases, on PBE0-D3(BJ) structures, with shared vibrational and spin–orbit terms. CCSD(T) is in a triple-zeta basis, with MP2's correction to quadruple zeta. A member may never have been made. The check that follows covers only the members that are marked as within it. On 36 measured main-group bond enthalpies (nearly all to H, halogens or alkyls, and none of them to Ga or In), ωB97M-V is off by a mean of 10 kJ/mol (3.1%), and passes the marks that were set beforehand."}], "members": [{"member": "Ti(CF3)Cl3", "note": "It's within the check.", "ωB97M-V": 181.2, "PBE0-D3(BJ)": 176.8, "r²SCAN-D4": 203.0, "ωB97M(2)": 197.2, "CCSD(T)": 199.5}, {"member": "Zr(CF3)Cl3", "ωB97M-V": 271.6, "PBE0-D3(BJ)": 255.3, "r²SCAN-D4": 255.5, "ωB97M(2)": 267.7, "CCSD(T)": 267.7}, {"member": "Hf(CF3)Cl3", "ωB97M-V": 303.2, "PBE0-D3(BJ)": 282.0, "r²SCAN-D4": 279.9, "ωB97M(2)": 300.1, "CCSD(T)": 297.4}, {"member": "V(CF3)Cl3", "note": "It's within the check. The DFT code warned of VCl3 in CCSD(T) (reference not lowest), so that method's value is less sure.", "ωB97M-V": 143.5, "PBE0-D3(BJ)": 138.9, "r²SCAN-D4": 173.3, "ωB97M(2)": 172.3, "CCSD(T)": 163.5}, {"member": "Si(CF3)Cl3", "note": "It's within the check.", "ωB97M-V": 361.0, "PBE0-D3(BJ)": 326.9, "r²SCAN-D4": 319.2, "ωB97M(2)": 358.2, "CCSD(T)": 353.8}, {"member": "Ge(CF3)Cl3", "note": "It's within the check.", "ωB97M-V": 284.7, "PBE0-D3(BJ)": 264.4, "r²SCAN-D4": 256.3, "ωB97M(2)": 291.5, "CCSD(T)": 291.5}, {"member": "Sn(CF3)Cl3", "note": "It's within the check.", "ωB97M-V": 240.5, "PBE0-D3(BJ)": 219.3, "r²SCAN-D4": 210.6, "ωB97M(2)": 242.6, "CCSD(T)": 240.5}], "agreement": {"margin": 4.0, "all methods": {"on_each_member's_sign": {"agree": 7, "disagree": 0}, "on_each_pair's_order": {"agree": 20, "disagree": 0, "too_close_to_tell": 1}}, "PBE0-D3(BJ) against ωB97M-V": {"on_each_member's_sign": {"agree": 7, "disagree": 0}, "on_each_pair's_order": {"agree": 21, "disagree": 0}, "mean_difference": -17.4, "mean_absolute_difference_as_percent_of_the_mean_size": 6.8, "mean_absolute_difference_in_changes_between_members_as_percent_of_their_mean_size": 13.5}, "r²SCAN-D4 against ωB97M-V": {"on_each_member's_sign": {"agree": 7, "disagree": 0}, "on_each_pair's_order": {"agree": 20, "disagree": 0, "too_close_to_tell": 1}, "mean_difference": -12.6, "mean_absolute_difference_as_percent_of_the_mean_size": 10.7, "mean_absolute_difference_in_changes_between_members_as_percent_of_their_mean_size": 35.1}, "ωB97M(2) against ωB97M-V": {"on_each_member's_sign": {"agree": 7, "disagree": 0}, "on_each_pair's_order": {"agree": 21, "disagree": 0}, "mean_difference": 6.27, "mean_absolute_difference_as_percent_of_the_mean_size": 3.6, "mean_absolute_difference_in_changes_between_members_as_percent_of_their_mean_size": 15.5}, "CCSD(T) against ωB97M-V": {"on_each_member's_sign": {"agree": 7, "disagree": 0}, "on_each_pair's_order": {"agree": 21, "disagree": 0}, "mean_difference": 4.03, "mean_absolute_difference_as_percent_of_the_mean_size": 3.5, "mean_absolute_difference_in_changes_between_members_as_percent_of_their_mean_size": 14.9}}}, {"quantity": "the length of the bond that breaks, in Å", "methods_and_checks": ["Relaxed in PBE0-D3(BJ), in the DFT code. On 33 measured gas-phase bond lengths, PBE0-D3(BJ) is off by a mean of 0.009 Å (0.5%), and passes the marks that were set beforehand."], "members": [{"member": "Ti(CF3)Cl3", "PBE0-D3(BJ)": 2.132}, {"member": "Zr(CF3)Cl3", "PBE0-D3(BJ)": 2.289}, {"member": "Hf(CF3)Cl3", "PBE0-D3(BJ)": 2.272}, {"member": "V(CF3)Cl3", "PBE0-D3(BJ)": 2.065}, {"member": "Si(CF3)Cl3", "PBE0-D3(BJ)": 1.93}, {"member": "Ge(CF3)Cl3", "PBE0-D3(BJ)": 2.008}, {"member": "Sn(CF3)Cl3", "PBE0-D3(BJ)": 2.21}]}]}